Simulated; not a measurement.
{"formula": "Zr2NiIr", "space_group": "Amm2", "property": "relaxed structure and formation energy", "method": {"name": "r²SCAN", "program": "dft", "known_error": "On alloys and other crystals with few anions or none in our tests, it missed measured formation enthalpies by 0.05 eV per atom and volumes by 1.5% on average. Its competing phases and elements may have used any of our builds. Put on one zero, their energies agreed within 0.13 meV per atom in nine of ten, but about one magnetic run in fifty ended in another state."}, "notes": ["A learned potential took the relaxation's first steps, and DFT finished it. No distortion of lower symmetry was looked for, except any that an order of spins or orbitals brings, so the crystal may be unstable against one.", "The values with spin–orbit coupling rest on a further run, with no atom moved. All the others leave it out.", "The hull is built from a list of measured and predicted phases of these elements, in the same method. Most of those were relaxed by a learned potential and then loosely by DFT, which in a few left the potential's cell as it was.", "In our tests the cohesive energies of 22 transition metals missed by 0.4 eV per atom on average, and a compound carries its elements' errors in proportion.", "The states at the Fermi level are averaged over about 0.1 eV.", "A label such as Zr1 counts that element's sites, in the structure's order.", "The formation energy is relative to ω-Zr (lower in r²SCAN than its usual form), ferromagnetic fcc Ni and fcc Ir."], "structure": {"cell": {"a": 4.188, "b": 3.332, "c": 10.085}, "sites": [["Zr", "2a", 0, 0, 0], ["Zr", "2b", 0.5, 0, 0.282], ["Ni", "2a", 0, 0, 0.7308], ["Ir", "2b", 0.5, 0, 0.5555]], "relaxed_in": "r²SCAN", "before_relaxation": {"source": "a calculated one from the Alexandria database", "space_group": "Amm2", "cell": {"a": 4.208, "b": 3.385, "c": 10.093}, "sites": [["Zr", "2a", 0, 0, 0], ["Zr", "2b", 0.5, 0, 0.2836], ["Ni", "2a", 0, 0, 0.7313], ["Ir", "2b", 0.5, 0, 0.5568]]}}, "values": {"formation_energy_eV_per_atom": -0.714, "energy_above_hull_meV_per_atom": 16, "cohesive_energy_eV_per_atom": 6.5, "band_gap_eV": 0.0, "states_at_fermi_level_per_eV_per_atom": 0.77, "unenhanced_sommerfeld_coefficient_mJ_per_K2_per_mol_of_atoms": 1.82, "density_g_per_cm3": 10.23, "volume_Å3_per_atom": 17.59, "magnetic_order": "none", "formation_energy_with_spin_orbit_eV_per_atom": -0.712, "band_gap_with_spin_orbit_eV": 0.0, "states_at_fermi_level_with_spin_orbit_per_eV_per_atom": 0.76, "dimensions_of_bonding": 3, "is_polar": true, "nearest_neighbours_Å": {"Zr–Ni": 2.71, "Zr–Ir": 2.73}, "neighbours": {"Zr1": "3 Ni (1 at 2.71 and 2 at 2.86 Å), 4 Ir at 2.73 Å and 8 Zr (2 at 3.33, 4 at 3.46 and 2 at 3.53 Å)", "Zr2": "4 Ni at 2.73 Å, 3 Ir (1 at 2.76 and 2 at 2.83 Å) and 8 Zr (2 at 3.33, 4 at 3.46 and 2 at 3.53 Å)", "Ni": "7 Zr (1 at 2.71, 4 at 2.73 and 2 at 2.86 Å) and 2 Ir at 2.74 Å", "Ir": "7 Zr (4 at 2.73, 1 at 2.76 and 2 at 2.83 Å) and 2 Ni at 2.74 Å"}, "shortest_distances_of_other_pairs_Å": {"Ni–Ni": 3.33, "Ir–Ir": 3.33}, "lowest_mixture_of_other_formulas": [{"formula": "ZrIr", "space_group": "Cmcm", "share_of_atoms": 0.5, "formation_energy_eV_per_atom": -0.972, "structure_is_from": "the Materials Project"}, {"formula": "ZrNi", "space_group": "Cmcm", "share_of_atoms": 0.5, "formation_energy_eV_per_atom": -0.456, "structure_is_from": "the Materials Project"}], "energy_above_that_mixture_meV_per_atom": 0}, "notes_on_the_results": {"notes": ["The crystal lies 16 meV per atom above another structure of this formula, one built by analogy with a form of NiIrGe₂, in space group Pmn2_1. That structure has a formation energy of −0.730 eV per atom and 17.6 Å³ per atom, and is listed with 8 atoms in its primitive cell. On its own mesh of k-points, that structure's gap is zero in r²SCAN.", "The relaxed crystal is itself among the listed phases, one built by analogy with a form of Zr₂CoNi.", "No lower state came from starting with parallel or opposed spins."]}, "run_times": {"relaxation_and_ground_state": ["The learned potential PET-OMat, first guess at the structure, which DFT may not use (4 atoms): 10 s on 4 vCPUs (AMD EPYC).", "r²SCAN single point, 17 runs: from 12 s (4 atoms, 480 k-points, light settings) to 36 s (8 atoms, 240 k-points, spin-polarised, light settings) on 4 vCPUs (Intel Xeon), summing to 5.7 min.", "r²SCAN relaxation (4 atoms, 540 k-points, 6 steps): 13 s on 4 vCPUs (Intel Xeon).", "r²SCAN relaxation (4 atoms, 3,000 k-points, 6 steps): 32 s on 16 vCPUs (Intel Xeon).", "r²SCAN single point with band energies (4 atoms, 648 k-points, bands at 490 k-points): 18 s on 4 vCPUs (Intel Xeon).", "r²SCAN single point with density of states (4 atoms, 1,944 k-points): 26 s on 4 vCPUs (Intel Xeon).", "r²SCAN+SOC single point with density of states (4 atoms, 1,944 k-points): 42 s on 16 vCPUs (Intel Xeon).", "Together these used 47 vCPU-minutes."]}}